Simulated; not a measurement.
{"formula": "Li2MgCdCl6", "space_group": "R3", "property": "refractive index and optical absorption", "method": {"name": "r²SCAN by independent particles, moved to HSE06's gap, without excitons, local fields, phonons or spin–orbit coupling", "program": "dft", "known_error": "In our tests on 54 crystals with direct gaps over 1.2 eV, it missed the refractive index measured below the gap by 3% on average, while Abbe numbers were about a quarter too high, and absorption near the edge was often only half the measured."}, "notes": ["The onsets rest on HSE06's gap, which is too narrow in such halides, and leave out excitons, which lower a real edge and so take back part of that error. In our tests on five, that gap lay from 1.5 eV under the measured edge of absorption to 0.3 above it.", "The remaining notes are on the crystal's structure and ground state.", "The gap of a halide in r²SCAN is typically 25 to 35% too narrow, by our tests."], "values": {"refractive_index_at_long_wavelengths": 1.76, "electronic_permittivity": 3.1, "refractive_index_at_589_nm": 1.79, "refractive_index_at_589_nm_by_polarisation": {"across c": 1.79, "along c": 1.78}, "birefringence_at_long_wavelengths": 0.004, "birefringence_at_589_nm": 0.004, "abbe_number": 43, "onset_of_direct_absorption_at_1_per_μm_eV": 5.47, "onset_above_band_gap_eV": 0.08, "onset_of_direct_absorption_at_10_per_μm_eV": 5.98, "direct_absorption_at_589_nm_per_μm": 0, "efficiency_of_an_ideal_solar_cell_0.5_μm_thick_by_direct_absorption_percent": 0.0}, "structure": {"cell": {"a": 6.401, "c": 17.587}, "sites": [["Li", "3a", 0, 0, 0], ["Li", "3a", 0, 0, 0.495], ["Mg", "3a", 0, 0, 0.6906], ["Cd", "3a", 0, 0, 0.1945], ["Cl", "9b", 0.0097, 0.312, 0.5985], ["Cl", "9b", 0.0153, 0.6723, 0.7618]], "relaxed_in": "r²SCAN", "starting_structure": "a calculated one from the Alexandria database"}, "ground_state": {"method": "r²SCAN", "program": "dft", "energy_above_hull_meV_per_atom": 23, "magnetic_order": "none"}, "notes_on_the_results": {"notes": ["Every transition is moved up by 0.73 eV, which makes the least direct gap 5.46 eV, as in HSE06. The band gap in HSE06 is 5.39 eV, and without phonons nothing is absorbed between the two.", "The transition across r²SCAN's least direct gap, at Γ, is allowed: its Kane energy 2|p|²/m is 3.83 eV, as a mean over polarisations (2.8 across c and 6.0 along c). That is summed over the 3 transitions within about 0.03 eV of the lowest.", "The polarisations' onsets lie close together: their spread, from where one reaches 1 per μm to where all do, is 0.02 eV.", "Up to 12 eV, the mean ε₂, smoothed by 0.1 eV, has peaks of 1.6 at 6.8 eV, 4.6 at 9.4 eV and 5.1 at 10.7 eV."]}, "run_times": {"this_property": ["HSE06 single point with band energies (10 atoms, 3×3×3 k-mesh, bands at 5 k-points): 28 s on 16 vCPUs (Intel Xeon).", "r²SCAN single point with independent-particle optics (10 atoms, 98 k-points, 80 bands, k·p interpolation between the k-points): 45 s on 4 vCPUs (Intel Xeon).", "r²SCAN single point with independent-particle optics (10 atoms, 98 k-points, 1 k-point for the optics, 24 empty bands): 19 s on 4 vCPUs (Intel Xeon).", "Together these used 12 vCPU-minutes."]}}